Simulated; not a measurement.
{"formula": "Ca3CuNi2(PO4)4", "space_group": "C2/c", "property": "relaxed structure and formation energy", "method": {"name": "r²SCAN+U (U = 2.4 eV on Ni)", "program": "dft", "known_error": "On oxides and halides with a U in our tests, it missed measured formation enthalpies by 0.03 eV per atom and volumes by 1% on average. Its competing phases and elements may have used any of our builds. Put on one zero, their energies agreed within 0.13 meV per atom in nine of ten, but about one magnetic run in fifty ended in another state."}, "notes": ["A learned potential took the relaxation's first steps, and DFT finished it. No distortion of lower symmetry was looked for, except any that an order of spins or orbitals brings, so the crystal may be unstable against one.", "The hull is built from a list of measured and predicted phases of these elements, in the same method. Most of those were relaxed by a learned potential and then loosely by DFT, which in a few left the potential's cell as it was.", "The energies of the metals with a U, and of O₂, F₂ and Cl₂, each have a shift that is fitted to measured formation enthalpies.", "A label such as Ca1 counts that element's sites, in the structure's order.", "Our list of phases has no other structure of this formula, so none was compared.", "r²SCAN binds monovalent Cu in oxides too weakly against divalent Cu and the metal, by about 0.1 eV for each Cu atom in our test against measurement. So it makes Cu₂O unstable against CuO and Cu, though the real one is stable.", "Its gap is called direct or indirect in the zone of the magnetic cell, which is twice as large as the crystal's primitive cell and folds its bands.", "r²SCAN+U can choose the wrong magnetic order, or give one to a crystal that really has none."], "caution": "Some of these results are doubtful; see the notes after them.", "values": {"formation_energy_eV_per_atom": -2.588, "energy_above_hull_meV_per_atom": 0, "band_gap_eV": 1.97, "gap_is_direct": false, "least_direct_gap_eV": 1.99, "density_g_per_cm3": 3.55, "volume_Å3_per_atom": 12.24, "magnetic_order": "antiferromagnetic", "kind_of_order_is_decided_in_this_method": true, "net_moment_μB_per_formula_unit": 0.0, "dimensions_of_bonding": 3, "is_polar": false, "nearest_neighbours_Å": {"P–O": 1.51, "Cu–O": 1.93, "Ni–O": 1.98, "Ca–O": 2.28}, "neighbours": {"Ca1": "6 O (2 at 2.28, 2 at 2.29 and 2 at 2.47 Å)", "Ca2": "9 O at 2.32 to 3.04 Å", "Cu": "4 O at 1.93 Å [CuO₄ square, angles 84 to 96°]", "Ni": "5 O at 1.98 to 2.05 Å [distorted NiO₅ square pyramid]", "P1 and P2": "4 O at 1.51 to 1.57 Å", "O1": "1 P at 1.56 Å, 1 Ni at 2.03 Å (P–O–Ni 114°) and 2 Ca at 2.47 and 2.50 Å", "O2": "1 P at 1.51 Å and 2 Ca at 2.28 and 3.04 Å", "O3": "1 P at 1.55 Å, 1 Ni at 2.04 Å (P–O–Ni 119°) and 1 Ca at 2.61 Å", "O4": "1 P at 1.55 Å, 1 Ni at 1.98 Å (P–O–Ni 137°) and 2 Ca at 2.43 and 2.84 Å", "O5": "1 P at 1.53 Å, 1 Ni at 2.02 Å (P–O–Ni 129°) and 1 Ca at 2.29 Å", "O6": "1 P at 1.57 Å, 1 Cu at 1.93 Å, 1 Ni at 2.05 Å and 1 Ca at 2.59 Å", "O7": "1 P at 1.51 Å and 2 Ca at 2.32 and 2.65 Å", "O8": "1 P at 1.55 Å, 1 Cu at 1.93 Å (P–O–Cu 123°) and 1 Ca at 2.38 Å"}, "shortest_distances_of_other_pairs_Å": {"Ca–Ni": 3.21, "Ca–P": 3.21, "Cu–Ni": 3.35, "Ca–Cu": 3.47}, "lowest_mixture_of_other_formulas": [{"formula": "Ca3Cu2Ni(PO4)4", "space_group": "P2_1", "share_of_atoms": 0.5, "formation_energy_eV_per_atom": -2.549, "structure_is_from": "the Materials Project"}, {"formula": "Ca3(PO4)2", "space_group": "R3", "share_of_atoms": 0.25, "formation_energy_eV_per_atom": -3.229, "structure_is_from": "the Materials Project"}, {"formula": "Ni3(PO4)2", "space_group": "P2_1/c", "share_of_atoms": 0.25, "formation_energy_eV_per_atom": -1.996, "structure_is_from": "the Materials Project"}], "energy_above_that_mixture_meV_per_atom": -7}, "structure": {"cell": {"a": 17.874, "b": 4.796, "c": 16.806, "beta": 117.88}, "sites": [["Ca", "4e", 0, 0.2053, 0.25], ["Ca", "8f", 0.1549, 0.1957, 0.1383], ["Cu", "4c", 0.25, 0.25, 0], ["Ni", "8f", 0.0969, 0.2083, 0.4672], ["P", "8f", 0.0216, 0.3018, 0.6104], ["P", "8f", 0.2175, 0.2461, 0.3736], ["O", "8f", 0.0167, 0.3753, 0.1202], ["O", "8f", 0.0495, 0.1557, 0.6994], ["O", "8f", 0.066, 0.2018, 0.9631], ["O", "8f", 0.0917, 0.2567, 0.5817], ["O", "8f", 0.1308, 0.279, 0.3701], ["O", "8f", 0.2171, 0.0662, 0.5478], ["O", "8f", 0.2179, 0.3364, 0.2875], ["O", "8f", 0.2508, 0.0554, 0.8996]], "relaxed_in": "r²SCAN+U (U = 2.4 eV on Ni)", "before_relaxation": {"source": "a calculated one from the Open Quantum Materials Database", "space_group": "C2/c", "cell": {"a": 17.732, "b": 4.752, "c": 16.656, "beta": 117.96}, "sites": [["Ca", "4e", 0, 0.204, 0.25], ["Ca", "8f", 0.1552, 0.1932, 0.1386], ["Cu", "4c", 0.25, 0.25, 0], ["Ni", "8f", 0.0961, 0.2093, 0.4661], ["P", "8f", 0.0224, 0.304, 0.6122], ["P", "8f", 0.2172, 0.2473, 0.3726], ["O", "8f", 0.0182, 0.3679, 0.1218], ["O", "8f", 0.0529, 0.159, 0.7031], ["O", "8f", 0.0673, 0.2058, 0.9614], ["O", "8f", 0.092, 0.258, 0.5811], ["O", "8f", 0.1298, 0.2874, 0.3694], ["O", "8f", 0.2159, 0.0689, 0.5462], ["O", "8f", 0.2187, 0.3438, 0.2864], ["O", "8f", 0.2488, 0.0607, 0.8967]]}}, "notes_on_the_results": {"notes": ["Through its 6 O, Ca1 shares edges with 2 Ca and 2 Ni, and corners with 6 P. Through its 9 O, Ca2 shares a face with 1 Ni, edges with 1 Ca, 1 Cu and 3 P, and corners with 4 Ca, 2 Ni and 3 P. Through its 4 O, Cu shares edges with 2 Ca, and corners with 2 Ni and 4 P. Through its 5 O, Ni shares a face with 1 Ca, an edge with 1 Ca, and corners with 2 Ca, 1 Cu and 5 P. Through its 4 O, P1 shares edges with 2 Ca, and corners with 3 Ca and 3 Ni. Through its 4 O, P2 shares an edge with 1 Ca, and corners with 3 Ca, 2 Cu and 2 Ni.", "The formation energy is relative to fcc Ca, fcc Cu, Ni's fitted energy, black P (measured enthalpies usually start from red P or else from white P, which lies higher) and O₂'s fitted energy.", "Occupations of the d shells' natural orbitals, out of 1 for each spin, with U = 2.4 eV on Ni: Ni, majority 1.00 × 3, 0.99 × 2 and minority 1.00 × 3, 0.15, 0.11.", "The crystal has moments on Cu, which has no U, and in our tests on such compounds the gap in r²SCAN+U was typically a third of HSE06's."]}, "run_times": {"relaxation_and_ground_state": ["The learned potential PET-OMat, first guess at the structure, which DFT may not use (52 atoms): 18 s on 4 vCPUs (AMD EPYC).", "r²SCAN+U single point, 29 runs: from 12 s (52 atoms, 25 k-points, light settings) to 4.0 min (104 atoms, 60 k-points, spin-polarised) on 16 vCPUs (AMD EPYC), summing to 26 min.", "r²SCAN+U relaxation, 3 runs (52 atoms): from 35 s (25 k-points, 8 steps) to 48 s (100 k-points, 2 steps) on 16 vCPUs (AMD EPYC), summing to 2.1 min.", "r²SCAN+U single point with band energies, 2 runs (104 atoms, 60 k-points, spin-polarised): 5.0 min (bands at 45 k-points) and 5.5 min (bands at 46 k-points) on 16 vCPUs (AMD EPYC).", "Together these used 10 vCPU-hours."]}}